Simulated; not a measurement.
{"formula": "Ni5Rh2Cu2", "space_group": "C2/m", "property": "plasma frequency and Fermi velocity", "method": {"name": "r²SCAN", "program": "The DFT code and BoltzTraP2 26.3.1", "known_error": "In our tests on 28 metals, its plasma frequencies missed the measured ones by 13% in the median and were mostly too high, most of all in the magnets Fe and FeSn, at 1.7 and 2.6 times the measured."}, "notes": ["BoltzTraP2 interpolated the bands from 1513 irreducible k-points. The sums over the Fermi surface are at 300 K, without spin–orbit coupling. The plasma frequency is Drude's, unscreened. All electrons are taken to have one mean free path λ, which isn't calculated. Correlations that make electrons heavier are left out.", "These are the figures of the magnetic order that is given, and can change much with that order.", "The remaining notes are on the crystal's structure and ground state.", "r²SCAN can give a metal moments that are too large, or that the real one lacks, and can choose the wrong order."], "caution": "The crystal's structure or ground state is in some doubt; see the notes after the results.", "values": {"plasma_frequency_eV": 4.65, "rms_fermi_velocity_1e5_m_per_s": 3.38, "resistivity_times_mean_free_path_1e-16_ohm_m2": 10.7, "lowest_plasma_frequency_eV": 4.24, "highest_plasma_frequency_eV": 4.93, "resistivity_times_mean_free_path_along_best_axis_1e-16_ohm_m2": 9.69, "resistivity_times_mean_free_path_along_worst_axis_1e-16_ohm_m2": 11.7, "spin_polarisation_of_current_percent": 58}, "structure": {"cell": {"a": 10.819, "b": 3.565, "c": 5.716, "beta": 108.92}, "sites": [["Ni", "2a", 0, 0, 0], ["Ni", "4i", 0.2216, 0, 0.3295], ["Ni", "4i", 0.3299, 0, 0.0012], ["Rh", "4i", 0.4419, 0, 0.6721], ["Cu", "4i", 0.1156, 0, 0.6746]], "relaxed_in": "r²SCAN", "starting_structure": "a calculated one from the Alexandria database"}, "ground_state": {"method": "r²SCAN", "program": "dft", "energy_above_hull_meV_per_atom": 39, "magnetic_order": "ferromagnetic"}, "notes_on_the_results": {"notes": ["The plasma frequency is 4.93 eV along b, 4.75 at 2° from the normal to the bc plane and 4.24 at 2° from c, with a root mean square of 4.65.", "The resistivity times λ is 9.69 × 10⁻¹⁶ Ω m² along b, 10.8 at 3° from a and 11.7 at 3° from the normal to the ab plane, with a harmonic mean of 10.7.", "The mean plasma frequency is 4.14 eV for the majority spin and 2.13 eV for the minority spin, which add in squares. In these sums the two spins have 0.15 and 0.69 states per eV and atom, with root-mean-square velocities of 7.13 and 1.71 × 10⁵ m/s. With one relaxation time, the current's spin polarisation is 58%, in favour of the majority spin.", "The remaining notes are on the crystal's structure and ground state.", "The ground state leaves out spin–orbit coupling, which is strong on Rh, and can change or remove the moments, and with them the order and any gap."]}, "run_times": {"this_property": ["r²SCAN single point with band energies, 9 runs (9 atoms, 972 k-points, spin-polarised): from 31 s (bands at 378 k-points) to 83 s (bands at 379 k-points) on 16 vCPUs, summing to 7.5 min.", "BoltzTraP2, band interpolation and Boltzmann transport, 3 runs (9 atoms, 18 bands): from 20 s (218 irreducible k-points) to 35 s (1,513 irreducible k-points) on 4 vCPUs (AMD EPYC), summing to 81 s.", "Together these used 2.1 vCPU-hours."]}}